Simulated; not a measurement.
{"formula": "LiGeBO4", "space_group": "I-4", "property": "point defect", "of": {"defect": "Si on B's site"}, "method": {"name": "r²SCAN supercell at one k-point, searched from several starting structures in PBEsol, corrected for its size, and set against HSE06's band edges", "program": "VASP 6.6.1, with our DFT code for the band edges and the permittivity, and pydefect 0.10.1 for the correction"}, "notes": ["Charges from +1 to −1 were calculated, in a supercell of 91 atoms whose images lie 10.1 Å apart. There, at one mean-value k-point, away from Γ, VASP relaxed ten defect structures with PBEsol, and then, with r²SCAN, the best at each charge that the defect held. A relaxation stops, often at its first step in the second functional, once it is predicted to gain under 4 meV more in the first or 8 meV in the second, and that gain is counted. One that runs out of steps may have up to 50 meV left. The size correction (after Kumagai and Oba) uses a static permittivity of 6.0 to 6.9 by axis.", "The remaining notes are on the crystal's structure and ground state.", "The gap in r²SCAN is typically 20 to 30% too narrow, by our tests."], "caution": "Some of these results are doubtful; see the notes after them.", "structure": {"cell": {"a": 4.496, "c": 6.909}, "sites": [["Li", "2a", 0, 0, 0], ["Ge", "2b", 0, 0, 0.5], ["B", "2c", 0, 0.5, 0.25], ["O", "8g", 0.1706, 0.287, 0.3679]], "relaxed_in": "r²SCAN", "starting_structure": "a measured one from the Crystallography Open Database"}, "values": {"host_band_gap_eV": 6.79, "stable_charges": [1, -1], "transition_levels": [{"charges": "+1/-1", "above_valence_band_eV": 5.12, "below_conduction_band_eV": 1.66}], "formation_energy_with_fermi_level_at_valence_band_top_eV": {"+1": -2.91, "0": 2.98, "-1": 7.34}, "formation_energy_with_fermi_level_in_mid_gap_eV": 0.48, "growth_for_these_energies": {"favours_the_defect": "most", "chemical_potentials_from_elements_at_0_K_eV": {"Si": -3.63, "B": -2.6}, "in_equilibrium_with": ["elemental Ge", "solid GeO₂ from the Materials Project", "solid Li₂Si₂O₅ from the Materials Project"]}}, "ground_state": {"method": "r²SCAN", "program": "our DFT code", "energy_above_hull_meV_per_atom": 0, "magnetic_order": "none"}, "notes_on_the_results": {"notes": ["Aligned by the mean electrostatic potential, HSE06's valence-band top lies 0.88 eV below r²SCAN's, and its conduction-band bottom 0.38 eV above r²SCAN's, whose gap is 5.52 eV with the supercell's settings. Unless it is said below, a deep level stays put while those edges move, so its depth changes by that edge's shift.", "The level (+1/−1) takes more than one electron at once (negative U), and there the charge 0 lies 0.76 eV higher.", "At a charge of +1, it has 4 O at 1.61 Å, where B had 4 O at 1.47 Å. At a charge of −1, it has 4 O at 1.65 to 1.70 Å, where B had 4 O at 1.47 Å, and one O atom has moved 1.1 Å off its site.", "O₂ is taken as no richer than at 1000 K and 1 bar, and all else is at 0 K. With the Fermi level less than 2.91 eV above the valence-band top its energy is below zero, so it would form until it had pushed the Fermi level back.", "Only the nearest neighbours are listed, so longer bonds may be left out. HSE06 often makes so wide a gap too narrow, by a few tenths of an eV or, in the widest, by over 2 eV, so levels may lie further from one edge or both than is given, and one just inside the true gap may be missed. The edges' error also passes into the formation energies of charged states, and of those with a shallow or localised carrier."], "on_the_method": {"known_error": "Twenty donors' levels were 0.15 eV from measured ones on average, but the seven deeper than 0.1 eV were 0.4 off and the worst 1.4; formation energies were 0.5 eV off for Schottky and Frenkel pairs, nearly all in halides, and a like calculation of neutral oxygen vacancies was 0.8 eV off."}}, "run_times": {"this_property": ["Our DFT code, r²SCAN single point (7 atoms, 5×5×5 k-mesh): 3 s on 4 vCPUs (AMD EPYC 9R45).", "Our DFT code, HSE06 single point with band energies (7 atoms, 75 k-points, bands at 3 k-points): 15 s on 16 vCPUs (AMD EPYC).", "Our DFT code, r²SCAN single point with band energies (7 atoms, 245 k-points, bands at 4 k-points): 6 s on 4 vCPUs (AMD EPYC).", "Our DFT code, r²SCAN DFPT Γ-point phonons, permittivity and Born charges with their ground state (7 atoms, 5×5×5 k-mesh, further k-points of its own for the field's response): 13 s on 4 vCPUs (AMD EPYC 9R45).", "pydefect, finite-size charge corrections, 9 runs: 2 s each on 4 vCPUs (Intel Xeon), summing to 18 s.", "Its runs, timed or not, include those on the perfect crystal, and any on an element, but not those behind its hull of competing phases."]}}